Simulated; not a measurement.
{"material": "amorphous W₅₈B₃₇Ta₅", "nominal_atomic_percent": {"B": 37.0, "Ta": 5.0, "W": 58.0}, "how_its_cells_were_made": "The learned potential PET-MAD-S 1.6 cooled 6 melts of about 100 atoms (starting temperature 4500 K) at 120 K/ps, with its pressure corrected to DFT's, to 45% of their starting temperature, and then to 300 K in a few ps. VASP, in r²SCAN at one k-point, without spin, then relaxed each glass's atoms and volume at 0 K. So fast a quench leaves more disorder than a real glass has, and the composition may really crystallise or unmix.", "cell": "Number 6 of 6. One cell's values scatter about the glass's.", "atoms_in_the_cell": {"B": 37, "Ta": 5, "W": 58}, "structure": {"method": "A learned potential's quench, relaxed in r²SCAN by VASP.", "cubic_cell_side_angstrom": 10.792, "positions_angstrom": {"B": [[8.14, 5.42, 10.64], [1.12, 8.92, 8.27], [3.65, 0.86, 8.44], [9.88, 0.98, 7.32], [6.99, 3.19, 8.51], [5.93, 1.53, 0.76], [9.01, 4.37, 0.94], [6.68, 6.95, 8.36], [1.93, 10.73, 2.18], [0.22, 9.09, 6.31], [7.86, 4.82, 5.94], [6.95, 2.45, 2.08], [3.99, 4.85, 8.84], [0.31, 7.94, 1.9], [7.3, 7.31, 2.58], [8.29, 7.43, 7.59], [3.23, 0.74, 10.1], [3.03, 0.42, 5.46], [10.78, 1.0, 8.92], [0.52, 9.68, 2.17], [4.52, 8.01, 5.56], [5.98, 6.42, 3.7], [8.78, 2.78, 1.74], [5.09, 6.07, 0.75], [8.55, 3.89, 4.62], [10.75, 5.07, 7.96], [1.01, 2.94, 2.88], [8.79, 6.41, 6.27], [7.7, 9.78, 9.92], [2.11, 7.38, 8.5], [8.79, 3.2, 8.98], [2.53, 3.74, 2.33], [9.75, 0.31, 10.15], [3.98, 3.6, 4.29], [7.99, 10.31, 4.11], [1.16, 3.87, 0.2], [1.55, 6.2, 5.74]], "Ta": [[0.08, 7.05, 4.25], [6.83, 9.25, 7.76], [5.56, 4.19, 7.05], [3.12, 2.53, 6.63], [1.42, 0.25, 7.25]], "W": [[0.31, 2.3, 5.02], [10.24, 2.46, 10.66], [9.32, 6.6, 1.47], [8.4, 7.51, 9.79], [3.94, 9.71, 4.03], [6.84, 5.16, 1.84], [4.35, 10.14, 6.84], [8.08, 0.75, 0.8], [4.45, 7.06, 7.88], [4.7, 2.8, 2.1], [3.93, 5.68, 5.45], [1.79, 4.43, 4.35], [7.39, 3.19, 10.7], [8.28, 1.86, 3.76], [7.05, 0.28, 5.8], [5.02, 1.62, 4.86], [9.82, 0.08, 5.36], [10.6, 1.1, 2.42], [1.14, 10.62, 10.54], [10.67, 7.1, 7.51], [5.52, 10.75, 9.85], [2.42, 8.61, 1.51], [5.76, 1.49, 7.63], [0.64, 7.73, 10.22], [8.26, 5.17, 8.16], [10.01, 4.27, 2.96], [3.3, 6.86, 10.41], [4.04, 0.02, 1.27], [9.75, 9.65, 8.33], [7.18, 9.04, 1.29], [2.35, 8.21, 6.4], [10.44, 5.2, 10.07], [8.14, 1.07, 8.78], [5.03, 7.82, 2.08], [2.1, 1.96, 1.02], [1.27, 10.07, 4.38], [3.28, 4.38, 0.24], [2.68, 1.67, 3.63], [4.08, 5.37, 2.67], [8.74, 8.58, 5.76], [9.71, 9.35, 0.57], [6.17, 0.28, 2.82], [5.71, 8.11, 10.11], [6.45, 6.66, 6.08], [3.15, 9.35, 9.26], [8.31, 6.15, 4.1], [10.3, 4.81, 5.83], [8.29, 2.67, 6.52], [2.18, 5.23, 7.59], [4.79, 2.62, 9.77], [2.04, 2.45, 9.23], [10.68, 2.97, 7.84], [6.46, 8.64, 4.3], [5.95, 5.32, 9.75], [9.24, 8.89, 3.09], [6.24, 4.19, 4.33], [1.3, 5.87, 1.65], [2.71, 7.3, 3.86]]}}, "density": {"method": "The volume that VASP's r²SCAN gave after the learned potential's quench.", "known_error": "Against 31 measured amorphous metals it was 3% high on average, and its root-mean-square error in a change was 9%.", "g_per_cm3": 15.8}, "resistivity": {"method": "Calculated by the Kubo–Greenwood formula, in r²SCAN without spin, by our plane-wave PAW DFT code, at 500 eV on a shifted 3×3×3 mesh. The formula's delta function is broadened to a half-width of 0.1 eV at 1/e of its height. The conductivity is averaged over the axes. The structure is VASP's relaxed one, with no thermal motion, so the temperature enters only by the Fermi function. Spin–orbit coupling, localisation beyond the cell, and a real sample's impurities, voids and surfaces are left out.", "known_error": "It narrowly missed our bar on 93 measured amorphous metals with under 40% of Mn, Fe and Co. It was about 10% low on average, and the root-mean-square error of the logarithm was 26% (32% among films), against 53% for one constant. By a split made afterwards, the 71 that are based on transition metals give 21% against 28%, with 83% of clearly different pairs in the right order, where our bar is 85%. All ten that measure over 300 µΩ cm came out at 0.4 to 0.7 of that. Only one of the 93 held nitrogen, and none was a boride or phosphide of an early transition metal.", "cautions": ["Some of these results are doubtful; see the notes after them."], "at_300_k_microohm_cm": 176.0, "at_other_broadenings_microohm_cm": {"0.05 eV": 204.0, "0.2 eV": 170.0, "0.4 eV": 161.0}, "notes_on_the_results": {"cautions": ["In this cell, the program found no broadening at which the conductivity is level at 300 K.", "Among the checked alloys that were calculated at 100 to 200 µΩ cm, one constant did as well as this method (22%), so a small difference from another such alloy may not be real."]}}, "density_of_states": {"method": "Our sums over the same levels, in r²SCAN without spin, by our plane-wave PAW DFT code, each broadened by exp(−x²/s²) with s = 0.15 eV, and counting both spins.", "known_error": "It wasn't checked against measurements. A measured Sommerfeld coefficient is larger than the bare one, by the electrons' coupling to vibrations and spins.", "at_the_fermi_level_per_ev_and_atom": 0.41}, "run_times": ["r²SCAN ground state and Kubo–Greenwood sums in our DFT code (100 atoms): 164 s on 16 vCPUs (AMD EPYC)."]}